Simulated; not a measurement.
{"fragment": "cyclo[C(CH3)(Si)CHCHCHCH]", "formula": "SiC6H7", "face": "ZrSi₂(021)", "about": "Part of a network of reactions for the thermal atomic layer deposition of ZrSi2 on itself. The slab was cut from the crystal at rev-vdW-DF2's lattice (a = 3.698, b = 14.789, c = 3.674 Å), and is 8.9 Å thick, with its lowest 56% of atoms held and Si outermost. In rev-vdW-DF2 it had the lowest surface energy, by only 2.8%, of 36 endings of 9 low-index faces that aren't polar, each in its smallest cell, at chemical potentials midway between those of the film's equilibria with its two neighbouring solids. In rev-vdW-DF2's tests of this slab with Cl, CO and an adatom, a finer k-mesh than the energies' moved an energy of adsorption by up to 0.02 eV (1.3%), a wider cell (where the site was the same) by 0.03 eV (2.3%), and more held layers by 0.10 eV (7.1%), where the percentages are of those energies' mean size. By rev-vdW-DF2's static energies this ending would take up more Si even at the film's Si-poor limit, so a lone fragment here binds to a face that would probably be partly covered.", "method": "Plane-wave PAW DFT. rev-vdW-DF2 made the structures and vibrations, from starts that learned potentials proposed, and r²SCAN+rVV10, optB88-vdW and RPBE are single points on those structures. optB88-vdW is close kin to rev-vdW-DF2, so their agreement shows little, and RPBE has no dispersion, so it binds large fragments too weakly. A star marks what is adsorbed. Each fragment is alone in its cell on a clean face, where a film that grows is crowded and rough. Energies are electronic, with no zero-point energy unless they say so. The slab is Zr18Si36, with its lowest 30 atoms held, in a cell of 0.92 nm² by 27.5 Å, with a dipole correction. Its k-mesh is 2×2 shifted for structures and 3×3 for energies, which are extrapolated from a Gaussian smearing of 0.2 eV. Each energy had a search for lower electronic states. rev-vdW-DF2's also tested for a magnet, and the other methods have spin only where it found one. Free molecules and solids were relaxed in rev-vdW-DF2 too, in cells and meshes of their own, and each method has one cutoff for them and the slab. Atoms count as bonded within 1.22 times the sum of their covalent radii plus 0.1 Å, and hollows of different stacking aren't told apart. Wavenumbers are with the slab held still, so by the reduced mass the stretch of a bond to one of its atoms is too low, by up to about half where that atom is much the lighter.", "search": "The learned potential PET-MAD relaxed 112 starts, which were made by docking it at random sites. It then tried 96 changes to the lowest. Another learned potential relaxed 144 more starts. DFT relaxed 5 of the proposed structures.", "known_errors": ["Against 9 binding energies of H, O and small molecules on Ru, Rh and Ir, derived from measurements, the mean absolute error was 0.33 eV (29% of the mean size) in rev-vdW-DF2, 0.49 (43%) in r²SCAN+rVV10, 0.33 (29%) in optB88-vdW and 0.29 (25%) in RPBE. In rev-vdW-DF2, all of them were too strong. RPBE's error is mostly that of NH₃ and two alkanes, which it binds too weakly or not at all. In rev-vdW-DF2, 7 differences between them of over 0.2 eV (0.61 on average) were 25% off, and 100% had the right sign. So rev-vdW-DF2 missed our pass mark (0.2 eV and 25%, with differences under 50% off and 85% right in sign). Trends between faces are barely tested. No measured case had a halogen, a precursor or a large ligand, or was on Mo or a compound.", "A random 75 early fragments were searched again, about three times as hard and from another seed. In rev-vdW-DF2 that found a state over 0.1 eV lower (3% of a mean formation energy) in 6 of them, by at most 0.8 eV. The larger ones among them had had about 50 to 65 starts on PET-MAD, where later ones have 112."], "first_starts_that_became_something_else_on_PET-MAD": {"[CH3][C]12[CH][CH][CH][CH]1[Si]2*": 14, "[CH3][C]12[CH]3[CH]4[CH]5[CH]1[Si]4532*": 9, "cyclo[C(CH3)CH(Si)CHCHCH]*": 8, "[CH3][C]12[CH][CH]3[CH]4[CH]1[Si]342*": 5, "others": 7}, "formation_energy_eV": {"reaction": "6 CH4(g) + SiH4(g) → cyclo[C(CH3)(Si)CHCHCHCH]* + 10.5 H2(g)", "rev-vdW-DF2": 5.25, "r²SCAN+rVV10": 6.08, "optB88-vdW": 5.34, "RPBE": 6.98, "range": "1.73 eV, 29% of their mean size (0.83 eV without RPBE)", "signs": "agree"}, "in_rev-vdW-DF2": {"bonded": "Si to 3 Si and 2 Zr", "bonds_to_the_slab_Å": {"Si6–Si(s)": [2.39, 2.42, 2.71], "Si6–Zr(s)": [2.9, 2.94]}, "own_bonds_Å": {"C1–C5": 1.52, "C5–Si6": 2.01, "C5–C7": 1.47, "C7–C9": 1.38, "C9–C11": 1.44, "C5–C13": 1.47, "C11–C13": 1.38}, "bader_charge_e": -0.16, "bader_charges_e": {"C1": 0.04, "C5": -0.48, "Si6": 0.35, "C7": -0.08, "C9": -0.04, "C11": -0.04, "C13": -0.1}, "work_function_eV": {"clean": 4.95, "with_it": 4.35}, "d_band_centre_of_the_bonded_atoms_when_clean_eV": 1.31, "largest_move_of_a_slab_atom_Å": 0.17, "wavenumbers_cm-1": "39 45 57 101 147 153 199 219 234 302 311 407 569 575 659 729 746 812 858 889 900 947 1014 1025 1055 1061 1204 1215 1283 1360 1376 1413 1432 1443 1491 2930 2993 3003 3107 3113 3124 3133", "poses_and_their_eV_above_it_on_the_structures_mesh": [["Si to 3 Si and 2 Zr", 0.0], ["Si to 3 Si and 2 Zr", 0.06], ["Si to 2 Si and 2 Zr", 0.12]], "structure_Å": "C1 0.00 0.00 3.15; H2 -0.17 0.00 4.24; H3 -0.62 0.79 2.70; H4 1.05 0.26 2.96; C5 -0.35 -1.36 2.57; Si6 -0.06 -1.34 0.58; C7 0.46 -2.56 2.82; H8 1.55 -2.55 2.92; C9 -0.36 -3.67 2.83; H10 -0.03 -4.70 2.92; C11 -1.72 -3.23 2.66; H12 -2.58 -3.89 2.60; C13 -1.74 -1.86 2.54; H14 -2.61 -1.22 2.43; Si(s) 0.24 -1.51 -2.10; Zr(s) -0.37 1.05 -1.09; Zr(s) -2.36 -1.93 -1.07; Si(s) -0.10 -3.48 -0.50; Si(s) 1.93 -0.45 -0.47"}, "run_times": ["a search for a fragment's poses with the learned potential PET-MAD (68 atoms): 398 s on 16 vCPUs (Intel Xeon).", "relaxations with a learned potential, and not DFT (68 atoms): 23 s on one shared H100.", "rev-vdW-DF2 relaxation of a slab, 6 runs (54 to 68 atoms): 18 to 439 s each on 16 vCPUs (AMD EPYC, Intel Xeon).", "rev-vdW-DF2 single point on a slab, with a search for lower electronic states, 3 runs (54 to 68 atoms): 10 to 330 s each on 16 vCPUs (AMD EPYC, Intel Xeon).", "r²SCAN+rVV10 single point on a slab, with a search for lower electronic states, 2 runs (54 to 68 atoms): 71 to 227 s each on 16 vCPUs (AMD EPYC, Intel Xeon).", "optB88-vdW single point on a slab, with a search for lower electronic states, 2 runs (54 to 68 atoms): 33 to 75 s each on 16 vCPUs (Intel Xeon).", "RPBE single point on a slab, with a search for lower electronic states, 2 runs (54 to 68 atoms): 33 to 42 s each on 16 vCPUs (Intel Xeon).", "rev-vdW-DF2 force constants of an adsorbate by finite differences in the DFT code, 3 runs (68 atoms): 197 to 561 s each on 16 vCPUs (AMD EPYC, Intel Xeon)."]}